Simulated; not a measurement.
{"formula": "LaZn3As3", "space_group": "Pnma", "property": "band gap", "method": {"name": "HSE06, without phonons or spin–orbit coupling, but for the values that name the coupling", "program": "dft"}, "notes": ["HSE06's band edges were sought on its k-mesh, at points where the ground state's bands lie at or near their edges, and where its own levels pointed to a narrower gap. So a place that symmetry doesn't fix is usually taken from those bands, and is only rough.", "In our tests on 16 gaps under 4 eV, HSE06 with the coupling was 0.2 eV narrower than measured on average, and it can be 1 eV narrower in an ionic crystal.", "Coordinates of k are in the reciprocal axes of the conventional cell."], "structure": {"cell": {"a": 12.613, "b": 4.1, "c": 11.563}, "sites": [["La", "4c", 0.1622, 0.25, 0.0602], ["Zn", "4c", 0.0511, 0.25, 0.7655], ["Zn", "4c", 0.2211, 0.25, 0.3485], ["Zn", "4c", 0.4339, 0.25, 0.9643], ["As", "4c", 0.138, 0.25, 0.5664], ["As", "4c", 0.3543, 0.25, 0.7634], ["As", "4c", 0.4139, 0.25, 0.382]], "relaxed_in": "r²SCAN", "starting_structure": "a measured one from the Crystallography Open Database"}, "values": {"band_gap_eV": 0.44, "gap_type": "indirect", "valence_top_at": "Γ", "conduction_bottom_at": "near k = (0.44, 0, 0)", "least_direct_gap_eV": 0.61, "least_direct_gap_at": "Γ", "band_gap_with_spin_orbit_eV": 0.38}, "ground_state": {"method": "r²SCAN", "program": "dft", "energy_above_hull_meV_per_atom": 0, "band_gap_eV": 0.36, "magnetic_order": "none"}, "notes_on_the_results": {"notes": ["At their nearest, the two edges' k-points lie 0.22 Å⁻¹ apart.", "The gap with spin–orbit coupling is HSE06's, less the 0.06 eV that the coupling takes from the gap in r²SCAN on this structure."], "on_the_method": {"known_error": "In our tests on 27 semiconductors to which it gave under 1 eV, HSE06 missed the measured gap by 0.2 eV on average."}}, "run_times": {"this_property": ["HSE06 single point with band energies (28 atoms, 24 k-points, bands at 3 k-points): 48 s on 32 vCPUs (AMD EPYC).", "r²SCAN+SOC single point with band energies (28 atoms, 32 k-points, with a search for the band edges over many further k-points): 53 s on 16 vCPUs (AMD EPYC).", "Together these used 40 vCPU-minutes.", "Of these, the runs added for a study of the band edges with spin–orbit coupling (methods run: r²SCAN+SOC) used 14 vCPU-minutes.", "A calculation may also rest on runs that weren't added for it."]}}